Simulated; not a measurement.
{"formula": "BAs", "space_group": "F-43m", "property": "phonon-limited carrier mobility", "of": {"carriers": "electrons"}, "method": {"name": "Iterated Boltzmann equation with all phonons and electron–phonon matrix elements in PBEsol at the structure given, dipoles and quadrupoles included, on bands that our own script fitted to HSE06's, with spin–orbit coupling in the bands but not in the permittivities", "program": "ABINIT 10.8.3, and our DFT code for HSE06's bands", "known_error": "It leaves out defects, dopants and two-phonon scattering, and in our tests on ten mobilities it gave 0.7 to 3.2 times the measured value, and typically 1.7 times."}, "notes": ["The remaining notes are on the crystal's structure and ground state.", "The gap in r²SCAN is typically 20 to 30% too narrow, by our tests."], "caution": "Some of these results are doubtful; see the notes after them.", "structure": {"cell": {"a": 4.784}, "sites": [["B", "4a", 0, 0, 0], ["As", "4c", 0.25, 0.25, 0.25]], "relaxed_in": "r²SCAN", "starting_structure": "a measured one from the Crystallography Open Database"}, "values": {"drift_mobility_300K_cm2_per_V_s": 1900, "weighted_mobility_300K_cm2_per_V_s": 2400, "diffusion_coefficient_300K_cm2_per_s": 49, "momentum_relaxation_time_300K_fs": 310, "acoustic_branches_share_of_resistance_to_nearest_5_percent": 70, "conductivity_mass_300K_in_electron_masses": 0.29, "density_of_states_mass_of_all_valleys_300K_in_electron_masses": 1.2, "effective_density_of_states_300K_1e19_per_cm3": 3.2, "modelled_seebeck_coefficient_at_1e18_per_cm3_300K_microvolt_per_K": -440, "modelled_highest_power_factor_300K_microwatt_per_cm_K2": 200, "electronic_permittivity": 8.8, "static_permittivity": 8.9}, "ground_state": {"method": "r²SCAN", "program": "our DFT code", "energy_above_hull_meV_per_atom": 19, "magnetic_order": "none"}, "notes_on_the_results": {"notes": ["The power factor isn't converged with the carriers' mesh of wavevectors.", "The electrons lie in six valleys near k = (0.8, 0, 0) in the cell's reciprocal vectors. The valleys' places and number are PBEsol's.", "The permittivities are PBEsol's, with its gap widened by 0.74 eV, as much as HSE06 widens it between PBEsol's edges. The atoms' motion adds next to nothing to the permittivity, so the optical phonons set up almost no electric field.", "The Seebeck coefficient and the power factor are from a model with these carriers alone, in which the conductivity is a power of the energy, fitted to the Boltzmann equation's solution. The power factor is the highest within the doping that the model covers, at about 2 × 10¹⁹ per cm³. The model leaves out scattering by dopants, screening by their carriers, and phonon drag. In our tests on 19 samples of seven crystals, within the doping that it covers, it gave 0.3 to 1.4 times the measured Seebeck coefficients, and typically 0.8 times. It gave 1.2 to 6 times four measured power factors. With a third as many wavevectors the power factor is 45% higher, so it isn't converged and is probably too high.", "With PBEsol's own bands (conductivity mass 0.31 mₑ) and electronic permittivity (9.9), the mobility would be about the same. With a third as many wavevectors for the carriers, the mobility is 16% higher, so a finer mesh would probably lower it further."]}, "run_times": {"this_property": ["ABINIT, PBEsol search for band valleys with its ground state (2 atoms, bands with spin–orbit coupling): 53 s on 32 vCPUs (Intel Xeon).", "ABINIT, PBEsol DFPT electron–phonon coupling with its ground state and iterative Boltzmann mobilities (2 atoms, 5×5×5 q-mesh, k-meshes up to 62×62×62 near the band edge, bands with spin–orbit coupling): 7.6 min on 32 vCPUs (Intel Xeon)."]}}